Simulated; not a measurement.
{"material": "I4₁/amd Mo₂N(100) on Fd-3m LaNi₂(111)", "family": "joints between two conductors", "design": {"substrate": "LaNi2", "film": "Mo2N", "fit": 1}, "method": "One abrupt interface between two stoichiometric slabs in vacuum, at 0 K, with the film strained to the substrate. Indices are on the axes of each space group's standard setting. Each crystal was relaxed beforehand in r²SCAN+rVV10 in VASP. The learned potential PET-MAD ranked its faces and endings, and with D3 chose the arrangement, and but for magnetic metals and some other magnets set the film's thinning and inner displacements and each slab's far face, which DFT holds as they are. r²SCAN+rVV10 in our DFT code (PAW, 480 eV, dipole correction) relaxed up to 6 Å on each side of the interface, and the same atoms of each slab alone, for up to three pairs of endings. The values are those of the pair with the highest work of separation less the cost of its two cuts, which is the potential's less what the bare slabs gain in DFT. That pair's bare substrate is then looked up in a table, made once beforehand, of the slabs that this library's calculations relaxed for the same cut of that face. The lowest in the same cell and on the same k-mesh is taken, unless one on another mesh, or in a smaller cell that tiles this one, is clearly lower. Any with more paired anions is passed over. The table's slab is run as it stands, in this cell and on this k-mesh, and here it's 0.28 J/m² lower than the search's own. So the work of separation, the substrate's bare levels and the contact potential are that slab's. The bare film is the search's own, and may not be its lowest.", "check_against_measurements": {"summary": "The works were compared with published values for 30 pairs. The 6 pairs of solid elements, whose values rest on estimated surface energies, were 0.27 J/m² off (root mean square), but the 24 of a metal on a carbide, nitride or boride, mostly measured as liquid drops and then raised by 28% (the median by which the solid metals' calculated surface energies exceed their liquids' measured surface tensions), were 1.3 J/m² too high on average, and their differences hardly beat predicting none (1.15 against 1.26 J/m²). The work functions of 41 faces, nearly all of elements, were 0.31 eV off, and 0.11 eV too low on average. Works between other compounds, and the distance, are unchecked. About a fifth of the library was added after this comparison: most of its magnets, ordered alloys and semimetals, every crystal of over 24 atoms, and those with Pr, Nd or a noble gas.", "properties": {"work of separation": {"bar": "missed, with an error in a change of 1.18 J/m², against a bar of 0.45 and 1.44 for predicting no change", "least_change_taken_as_resolved": "1.45 J/m²"}, "contact potential": {"bar": "missed, with an error in a change of 0.41 eV, against a bar of 0.30 and 0.82 for predicting no change", "least_change_taken_as_resolved": "0.45 eV"}}}, "warnings": ["Nothing tests how far the two crystals would react in time, or whether this interface could be grown. Other faces, endings or oxygen contents can give very different values."], "caution": "Some of these results are doubtful; see the notes after them.", "substrate": {"formula": "LaNi2", "space_group": "Fd-3m", "lattice_lengths_A": [7.277, 7.277, 7.277], "face": "(111)", "cells_in_the_ending": 1, "outer_planes_before_relaxing": "Ni, La at 0.5 Å, Ni₃ at 2.1 Å", "on_the_relaxed_bare_face": "each element's outermost atom lies at a depth of 0.0 Å for La and 0.6 Å for Ni", "bare_work_function_eV": 3.25}, "film": {"formula": "Mo2N", "space_group": "I4_1/amd", "lattice_lengths_A": [4.255, 4.255, 7.913], "face": "(100)", "cells_in_the_ending": 1, "outer_planes_before_relaxing": "Mo₄N₂, Mo₄N₂ at 2.1 Å", "on_the_relaxed_bare_face": "each element's outermost atom lies at a depth of 0.0 Å for N and 0.2 Å for Mo", "note": "The lattice lengths are the unstrained crystal's, and the bare levels the strained film's.", "bare_work_function_eV": 4.04}, "fit": "2 cells of Mo₂N(100) on 3 of LaNi₂(111), with [011] along [1-21], in 68.8 Å² and 126 atoms; the film is strained by +4.7% and −2.5% in the plane and +0.0% along its normal", "values": {"work_of_separation_J_per_m2": null, "shortest_distance_across_A": 1.87, "contact_potential_eV": 0.79}, "standard_errors": {}, "definitions": {"work_of_separation_J_per_m2": "The energy to part the interface into two relaxed slabs, with the film still strained.", "shortest_distance_across_A": "The shortest distance between an atom of the substrate and one of the film.", "contact_potential_eV": "The film's work function less the substrate's, on the bare faces that join."}, "search": ["LaNi₂ ends, before relaxing and in one cell of its face, in Ni, La at 0.5 Å, Ni₃ at 2.1 Å", "Mo₂N ends, before relaxing and in one cell of its face, in Mo₄N₂, Mo₄N₂ at 2.1 Å"], "other_endings": ["with LaNi₂ ending in La, Ni₃ at 1.6 Å, the search's own cells rank 1.02 J/m² behind in the same DFT, and that pair was taken no further"], "bonding": "shortest distance across 1.87 Å (N–Ni, the film's atom first); contacts within 1.17 times their covalent radii and 0.7 Å of both atoms' shortest: N–Ni 1.5 per nm² at 1.87 Å, Mo–Ni 11.6 per nm² at 2.53–3.23 Å, N–La 4.4 per nm² at 2.62–2.75 Å, Mo–La 10.2 per nm² at 2.92–3.49 Å", "structure": {"cell_A": [[0.0, 8.912, 0.0], [-7.718, -4.456, 0.0], [0.0, 0.0, 38.4]], "symbols": "La Ni Ni Ni La Ni La Ni Ni Ni La Ni La Ni Ni Ni La Ni La Ni Ni Ni La Ni La Ni Ni Ni La Ni La Ni Ni Ni La Ni La Ni Ni Ni La Ni La Ni Ni Ni La Ni La Ni Ni Ni La Ni Mo Mo Mo Mo N N Mo Mo Mo Mo N N Mo Mo Mo Mo N N Mo Mo Mo Mo N N Mo Mo Mo Mo N N Mo Mo Mo Mo N N Mo Mo Mo Mo N N Mo Mo Mo Mo N N Mo Mo Mo Mo N N Mo Mo Mo Mo N N Mo Mo Mo Mo N N Mo Mo Mo Mo N N", "substrate_atoms": 54, "positions_from_the_learned_potential_A": [[-5.13, 0.01, 6.85], [-3.87, 2.24, 8.37], [-6.41, 2.24, 8.37], [-2.56, -0.02, 8.38], [-5.14, -0.0, 9.96], [-5.14, 2.97, 10.47], [-2.57, 1.48, 10.97], [-6.43, 3.71, 12.54], [-3.86, 3.71, 12.54], [-5.15, 1.49, 12.54], [-2.51, 1.53, 14.07], [-5.14, -0.0, 14.62], [-5.2, 2.88, 15.17], [-1.36, 0.64, 16.53], [-3.91, 0.76, 16.78], [-2.74, 3.0, 16.5], [-5.27, 3.25, 18.35], [-5.13, 0.11, 18.95], [-7.7, -4.45, 6.85], [-6.44, -2.22, 8.37], [-1.26, 2.24, 8.37], [-5.13, 4.44, 8.38], [-7.71, 4.45, 9.96], [-7.71, -1.49, 10.47], [-5.14, 5.94, 10.97], [-1.29, 3.71, 12.54], [-6.43, -0.74, 12.54], [-7.72, -2.97, 12.54], [-5.17, 5.89, 14.14], [-7.7, 4.43, 14.59], [-7.61, -1.44, 15.29], [-3.94, 5.23, 16.63], [-6.56, -3.64, 16.74], [-5.18, -1.41, 16.86], [-0.86, 2.6, 18.3], [-5.75, -2.42, 18.97], [-2.56, 4.47, 6.85], [-1.3, 6.7, 8.37], [-3.83, 6.69, 8.37], [-7.71, -0.02, 8.38], [-2.57, 4.45, 9.96], [-2.57, 7.42, 10.47], [-7.72, 1.48, 10.97], [-3.86, -0.74, 12.54], [-1.29, -0.74, 12.54], [-2.57, 5.94, 12.54], [-0.06, 5.93, 14.13], [-2.59, 4.49, 14.56], [-2.66, -1.46, 15.16], [-6.4, 0.71, 16.77], [-1.36, 5.15, 16.68], [-0.05, 7.37, 16.69], [-2.54, 7.37, 18.35], [-7.67, 1.1, 18.72], [-4.88, 0.34, 31.28], [-5.87, -2.43, 31.28], [-0.16, 5.54, 31.17], [-6.72, 3.52, 31.17], [-3.05, 1.61, 31.55], [-7.7, -3.7, 31.55], [-1.16, 7.25, 29.16], [-5.73, 1.8, 29.16], [-3.97, -1.22, 29.33], [-2.93, 1.36, 29.33], [-6.79, 3.65, 29.21], [-3.96, 3.18, 29.21], [-4.95, 0.47, 27.09], [-5.78, -2.54, 27.09], [-0.1, 5.51, 27.09], [-6.78, 3.55, 27.09], [-2.98, 1.46, 27.16], [-0.08, 0.9, 27.16], [-1.07, 7.18, 25.02], [-5.81, 1.89, 25.03], [-4.01, -1.21, 25.03], [-2.89, 1.36, 25.03], [-6.74, 3.74, 24.96], [-4.02, 3.08, 24.94], [-5.01, 0.49, 22.95], [-5.74, -2.59, 22.93], [-0.11, 5.44, 22.86], [-6.79, 3.6, 22.81], [-3.03, 1.39, 22.86], [-0.02, 1.0, 22.9], [-0.95, 7.09, 20.92], [-5.85, 1.78, 20.86], [-4.1, -1.16, 20.9], [-2.95, 1.35, 20.83], [-6.73, 3.67, 20.63], [-3.95, 3.12, 20.61], [-1.02, 2.56, 31.28], [-2.01, -0.2, 31.28], [-4.02, 3.31, 31.17], [-2.86, 5.74, 31.17], [-6.91, -0.62, 31.55], [-3.84, -1.47, 31.55], [-5.02, 5.02, 29.16], [-1.87, 4.03, 29.16], [-0.11, 1.01, 29.33], [-6.79, -0.87, 29.33], [-2.93, 5.88, 29.21], [-0.1, 5.41, 29.21], [-1.1, 2.7, 27.09], [-1.92, -0.31, 27.09], [-3.96, 3.28, 27.09], [-2.92, 5.78, 27.09], [-6.84, -0.77, 27.16], [-3.94, -1.33, 27.16], [-4.92, 4.94, 25.04], [-1.97, 4.11, 25.0], [-0.15, 1.01, 25.03], [-6.73, -0.87, 25.03], [-2.89, 5.97, 24.96], [-0.16, 5.31, 24.94], [-1.16, 2.75, 22.89], [-1.89, -0.35, 22.95], [-3.94, 3.24, 22.78], [-2.87, 5.83, 22.82], [-6.9, -0.85, 22.9], [-3.84, -1.25, 22.94], [-4.89, 5.01, 20.86], [-2.01, 4.22, 20.84], [-0.06, 0.91, 20.89], [-6.73, -0.92, 20.82], [-2.93, 6.07, 20.66], [-0.08, 5.24, 20.56]], "relaxed_positions_A": [[-5.13, 0.01, 6.85], [-3.87, 2.24, 8.37], [-6.41, 2.24, 8.37], [-2.56, -0.02, 8.38], [-5.14, -0.0, 9.96], [-5.14, 2.97, 10.47], [-2.57, 1.48, 10.97], [-6.43, 3.71, 12.54], [-3.86, 3.71, 12.54], [-5.15, 1.49, 12.54], [-2.51, 1.54, 14.06], [-5.15, 0.0, 14.63], [-5.2, 2.85, 15.22], [-1.38, 0.64, 16.53], [-3.92, 0.76, 16.81], [-2.73, 2.96, 16.52], [-5.29, 3.34, 18.43], [-5.13, 0.18, 18.94], [-7.7, -4.45, 6.85], [-6.44, -2.22, 8.37], [-1.26, 2.24, 8.37], [-5.13, 4.44, 8.38], [-7.71, 4.45, 9.96], [-7.71, -1.49, 10.47], [-5.14, 5.94, 10.97], [-1.29, 3.71, 12.54], [-6.43, -0.74, 12.54], [-7.72, -2.97, 12.54], [-5.17, 5.88, 14.13], [-7.7, 4.43, 14.61], [-7.58, -1.43, 15.28], [-3.93, 5.19, 16.61], [-6.56, -3.65, 16.74], [-5.19, -1.42, 16.87], [-0.8, 2.67, 18.3], [-5.69, -2.33, 19.04], [-2.56, 4.47, 6.85], [-1.3, 6.7, 8.37], [-3.83, 6.69, 8.37], [-7.71, -0.02, 8.38], [-2.57, 4.45, 9.96], [-2.57, 7.42, 10.47], [-7.72, 1.48, 10.97], [-3.86, -0.74, 12.54], [-1.29, -0.74, 12.54], [-2.57, 5.94, 12.54], [-0.09, 5.95, 14.15], [-2.58, 4.48, 14.59], [-2.68, -1.44, 15.19], [-6.42, 0.72, 16.82], [-1.34, 5.15, 16.73], [-0.07, 7.38, 16.73], [-2.6, 7.22, 18.38], [-7.62, 1.16, 18.81], [-4.81, 0.45, 31.34], [-5.8, -2.31, 31.34], [-0.1, 5.65, 31.23], [-6.66, 3.63, 31.23], [-2.99, 1.72, 31.61], [-7.63, -3.59, 31.6], [-1.09, 7.36, 29.22], [-5.67, 1.92, 29.22], [-3.9, -1.11, 29.38], [-2.86, 1.47, 29.38], [-6.72, 3.77, 29.26], [-3.89, 3.29, 29.26], [-4.89, 0.58, 27.14], [-5.72, -2.43, 27.15], [-0.03, 5.63, 27.15], [-6.71, 3.67, 27.15], [-2.92, 1.57, 27.22], [-0.02, 1.01, 27.22], [-1.06, 7.28, 25.08], [-5.73, 2.01, 25.04], [-3.95, -1.1, 25.07], [-2.87, 1.47, 25.07], [-6.69, 3.84, 25.05], [-3.93, 3.23, 25.03], [-4.88, 0.59, 22.99], [-5.71, -2.45, 22.97], [-0.06, 5.58, 22.95], [-6.65, 3.76, 22.91], [-2.99, 1.52, 22.87], [0.02, 1.08, 22.91], [-0.93, 7.24, 20.95], [-5.8, 1.9, 20.92], [-4.04, -1.03, 20.91], [-2.82, 1.41, 20.84], [-6.68, 3.81, 20.76], [-3.87, 3.23, 20.7], [-0.95, 2.68, 31.34], [-1.94, -0.09, 31.34], [-3.96, 3.42, 31.23], [-2.8, 5.86, 31.23], [-6.85, -0.51, 31.61], [-3.77, -1.36, 31.6], [-4.95, 5.14, 29.22], [-1.81, 4.14, 29.22], [-0.04, 1.12, 29.38], [-6.72, -0.76, 29.38], [-2.86, 5.99, 29.26], [-0.03, 5.52, 29.26], [-1.03, 2.81, 27.14], [-1.86, -0.2, 27.15], [-3.89, 3.4, 27.15], [-2.85, 5.89, 27.15], [-6.78, -0.65, 27.22], [-3.87, -1.22, 27.22], [-4.9, 5.04, 25.06], [-1.88, 4.24, 25.04], [-0.08, 1.11, 25.06], [-6.71, -0.74, 25.07], [-2.84, 6.07, 25.04], [-0.06, 5.47, 25.02], [-1.06, 2.87, 22.9], [-1.86, -0.22, 22.98], [-3.92, 3.34, 22.88], [-2.78, 5.92, 22.88], [-6.87, -0.71, 22.91], [-3.8, -1.2, 22.96], [-4.83, 5.11, 20.91], [-1.92, 4.27, 20.86], [-0.09, 1.07, 20.89], [-6.69, -0.81, 20.83], [-2.86, 6.16, 20.75], [-0.0, 5.42, 20.66]], "largest_force_eV_per_A": 0.07}, "notes_on_the_results": {"warnings": ["The joined cell has rearranged, moving an atom of Ni in LaNi₂ by 2.9 Å, and another search could end elsewhere.", "Alone, the slab of LaNi₂ has rearranged, moving an atom of La by 3.3 Å. Its bare levels are that slab's, and the work is measured against it.", "The method joins the film to the table's slab again only where under 0.5 J/m² of work is left, so this joined cell is the search's own, and may not be the lowest. A lower one would have a higher work, and could have another line-up and dipole.", "The comparison with measurements had each search's own bare slabs and joined cell, so it doesn't test a work that is found this way."], "why_null": "Values of work_of_separation_J_per_m2 that aren't known to be sound are left out."}, "run_times": ["structure search with the learned potential PET-MAD and D3 (126 atoms): 233 s on 16 vCPUs (Intel Xeon).", "r²SCAN+rVV10 relaxation of a slab in our DFT code, 3 runs (54 to 126 atoms): 120 to 2,457 s each on 16 vCPUs (AMD EPYC).", "r²SCAN+rVV10 single point of a slab in our DFT code, 3 runs (54 to 126 atoms): 204 to 1,734 s each on 16 vCPUs (AMD EPYC, Intel Xeon).", "r²SCAN+rVV10 relaxation of a slab in our DFT code, 2 runs (72 to 126 atoms): 92 to 819 s each on 16 vCPUs (AMD EPYC).", "r²SCAN+rVV10 single point of a slab in our DFT code, 2 runs (72 to 126 atoms): 46 to 305 s each on 16 vCPUs (AMD EPYC).", "r²SCAN+rVV10 single point of the table's slab in our DFT code (54 atoms): 401 s on 16 vCPUs (Intel Xeon)."]}